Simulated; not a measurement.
{"formula": "K2CaMgP2", "space_group": "Ibam", "property": "Bader charges", "method": {"name": "r²SCAN+rVV10, with Bader's analysis of the density", "program": "our DFT code", "known_error": "In our tests on over 100 crystals, our DFT code's and VASP's mean charges of an element differed by 0.01 e in the median, and by about 0.3 e at most, in perchlorates, where our DFT code's match a calculation with all the electrons."}, "notes": ["A Bader charge is not an oxidation state: in a salt it's usually smaller, and in an alloy it also counts how the atoms share the space.", "Our own script averages the atoms' charges, and gives any maximum of the density on a bond between two like atoms of a non-metal or metalloid to those atoms.", "The remaining notes are on the crystal's structure and ground state.", "The gap in r²SCAN+rVV10 is typically 20 to 30% too narrow, by our tests."], "structure": {"cell": {"a": 6.738, "b": 14.777, "c": 6.671}, "sites": [["K", "8j", 0.2221, 0.3149, 0], ["Ca", "4a", 0, 0, 0.25], ["Mg", "4b", 0.5, 0, 0.25], ["P", "8j", 0.2291, 0.5931, 0]], "relaxed_in": "r²SCAN+rVV10", "starting_structure": "a calculated one from the Alexandria database"}, "values": {"mean_charges_e": {"K": 0.75, "Ca": 1.35, "Mg": 1.58, "P": -2.22}, "mean_basin_volumes_Å3": {"K": 24.1, "Ca": 14.9, "Mg": 7.0, "P": 47.9}}, "ground_state": {"method": "r²SCAN+rVV10", "program": "our DFT code", "energy_above_hull_meV_per_atom": 14, "magnetic_order": "none"}, "run_times": {"this_property": ["Our DFT code, r²SCAN+rVV10 single point with Bader charges (12 atoms, 128 k-points): 42 s on 4 vCPUs (Intel Xeon)."]}}